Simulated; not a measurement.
{"formula": "PaHSeI", "space_group": "R3m", "property": "Bader charges", "method": {"name": "r²SCAN+rVV10, with Bader's analysis of the density", "program": "our DFT code", "known_error": "In our tests on over 100 crystals, our DFT code's and VASP's mean charges of an element differed by 0.01 e in the median, and by about 0.3 e at most, in perchlorates, where our DFT code's match a calculation with all the electrons."}, "notes": ["A Bader charge is not an oxidation state: in a salt it's usually smaller, and in an alloy it also counts how the atoms share the space.", "Our own script averages the atoms' charges, and gives any maximum of the density on a bond between two like atoms of a non-metal or metalloid to those atoms.", "Electrons between the atoms, as in an electride, count as an atom's unless the density has a maximum there.", "The values leave out spin–orbit coupling.", "The remaining notes are on the crystal's structure and ground state.", "Few compounds of Pa have been made, so a missing competing phase is likelier than usual.", "A partly filled 5f shell has several states in r²SCAN, and a calculation can end in one that is up to 0.1 eV per atom above the lowest, with another gap and another ranking of the magnetic orders.", "r²SCAN puts the filled 5f levels of protactinium too high and the empty ones too low, which can close a gap, and then makes its magnetic order unreliable.", "r²SCAN+rVV10 can give a metal moments that are too large, or that the real one lacks, and can choose the wrong order."], "caution": "The crystal's structure or ground state is in some doubt; see the notes after the results.", "structure": {"cell": {"a": 3.983, "c": 21.541}, "sites": [["Pa", "3a", 0, 0, 0], ["H", "3a", 0, 0, 0.341], ["Se", "3a", 0, 0, 0.588], ["I", "3a", 0, 0, 0.7703]], "relaxed_in": "r²SCAN+rVV10", "starting_structure": "a calculated one from the Alexandria database"}, "values": {"mean_charges_e": {"Pa": 2.05, "H": -0.57, "Se": -0.97, "I": -0.51}, "mean_basin_volumes_Å3": {"Pa": 19.8, "H": 6.8, "Se": 33.2, "I": 38.9}}, "ground_state": {"method": "r²SCAN+rVV10", "program": "our DFT code", "energy_above_hull_meV_per_atom": 0, "magnetic_order": "ferromagnetic", "kind_of_order_is_decided_in_this_method": false}, "notes_on_the_results": {"notes": ["The remaining notes are on the crystal's structure and ground state.", "The ground state's moments on protactinium are the spins alone, without the orbital moments that spin–orbit coupling brings. The real moments on protactinium, and their order, may be quite different, or they may vanish.", "The magnetic order is undecided, since the lowest states are too close to rank with confidence.", "Spin–orbit coupling takes the ground state's density of states at the Fermi level from 0.47 to 0.60 per eV per atom."]}, "run_times": {"this_property": ["Our DFT code, r²SCAN+rVV10 single point with Bader charges (4 atoms, 3,136 k-points, spin-polarised): 60 s on 16 vCPUs (AMD EPYC)."]}}